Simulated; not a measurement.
{"formula": "CaP4O11", "space_group": "P2_1/c", "property": "lattice thermal conductivity", "of": {"temperature_K": 600}, "method": {"name": "the phonons' Boltzmann equation with three-phonon, four-phonon and isotope scattering, and wave-like tunnelling between branches, on forces from r²SCAN", "program": "The DFT code, phono3py 4.13 and FourPhonon 1.3, with our own scripts for the force constants", "known_error": "In our tests near 300 K, some in PBEsol, crystals that were too anharmonic for this method or had imaginary modes came out at 0.3 to 4 times the measured value."}, "notes": ["The crystal is taken as perfectly ordered, and any mixing of its elements on one kind of site, as in a solid solution, would usually lower the conductivity, and greatly if their masses differ widely.", "An element's sites are numbered in the order in which the structure lists them.", "Wavevectors q are in the reciprocal axes of the conventional cell.", "The remaining notes are on the crystal's structure and ground state.", "The gap in r²SCAN is typically 20 to 30% too narrow, by our tests."], "caution": "Some of these results are doubtful; see the notes after them.", "values": {"conductivity_W_per_m_K": null}, "structure": {"cell": {"a": 8.617, "b": 12.723, "c": 12.157, "beta": 133.01}, "sites": [["Ca", "4e", 0.0057, 0.0282, 0.2358], ["P", "4e", 0.0019, 0.7128, 0.9073], ["P", "4e", 0.3471, 0.1565, 0.604], ["P", "4e", 0.3478, 0.667, 0.2289], ["P", "4e", 0.3581, 0.504, 0.6699], ["O", "4e", 0.0027, 0.6049, 0.864], ["O", "4e", 0.0277, 0.1939, 0.1759], ["O", "4e", 0.1692, 0.2217, 0.575], ["O", "4e", 0.2195, 0.7338, 0.082], ["O", "4e", 0.2244, 0.6093, 0.2505], ["O", "4e", 0.23, 0.5295, 0.7058], ["O", "4e", 0.2706, 0.0127, 0.0166], ["O", "4e", 0.2839, 0.0933, 0.4792], ["O", "4e", 0.4574, 0.0945, 0.7532], ["O", "4e", 0.4979, 0.5987, 0.2276], ["O", "4e", 0.4921, 0.7464, 0.8552]], "relaxed_in": "r²SCAN", "starting_structure": "a calculated one from the Materials Project"}, "ground_state": {"method": "r²SCAN", "program": "dft", "energy_above_hull_meV_per_atom": 0, "magnetic_order": "none"}, "notes_on_the_results": {"notes": ["The conductivity isn't settled, since the calculation gives its phonons a mean width of 16.7% of their frequencies, counting none as over 100%, which is too wide for the method, whose limit is 8%. That width may be the method's error, since the crystal has stiff bonds, with phonons up to 1396 cm⁻¹, and where such bonds swing, as in a molecular ion, this method can overstate four-phonon scattering. Without four-phonon scattering, whose calculated rates are unsure once they are so high, the mean width would be 5.3%. The fitted force constants give no imaginary phonon.", "The solution itself came to 1.06 W/(m K), as a mean over directions. That and the figures below may be far off, and count as no values. In our tests, crystals that were too anharmonic mostly came out at 0.4 to 0.9 times their measured conductivities, but CuI at 4 times. The force constants were fitted to the forces in 70 randomly displaced supercells, with Born charges found by perturbation theory with r²SCAN.", "By direction, the solution came to 1.01 W/(m K) along a, 1.17 along b and 0.87 along c, and its principal values are 0.87, 1.14 and 1.17. The lowest lies 3° from c.", "The heat capacity is 2.28 MJ/(m³ K). In displacements as large as classical thermal motion's, the cubic forces are 18% of the harmonic ones. The strongest bonds set that figure, which says little of a loosely held atom. Over all the modes, most of which carry little heat, the phonons' widths are on average 16.7% of their frequencies, and would be 5.3% without four-phonon scattering. Four-phonon collisions make 38% of the scattering of those that carry the heat.", "Half of the heat is carried by phonons below 229 cm⁻¹, and nine tenths below 974, in a spectrum that reaches 1396 and whose widest gap runs from 1188 to 1310. Half is carried by free paths of over 0.38 nm, in modes that hold 5.1% of the heat capacity. Half is carried by phonons that are faster than 1.5 km/s, and half by those that live longer than 0.29 ps. These medians follow whichever modes still carry the heat, so more scattering can raise them.", "By frequency, in steps of 200 cm⁻¹ from zero, the shares of the heat are 47, 18, 17, 6, 3 and 7%, with 2% above 1200. By branch, counted from the lowest at each wavevector, the first 6 carry 18, 9, 1, 1, 1 and 1%, and the other 186 together 70%.", "These are the 8 modes with the largest shares of the heat on this mesh of 75 wavevectors, each with its number of equivalent wavevectors, its frequency, speed and lifetime, and their joint share: branch 1 at q = (1/5, 0, −1/5), ×2, 22 cm⁻¹, 3.2 km/s, 9.5 ps, 12.6%; branch 2 at q = (0, 1/3, 0), ×2, 29 cm⁻¹, 3.1 km/s, 1.7 ps, 2.7%; branch 2 at q = (0, 0, 1/5), ×2, 23 cm⁻¹, 2.7 km/s, 2.8 ps, 2.7%; branch 1 at q = (0, 0, 1/5), ×2, 19 cm⁻¹, 2.6 km/s, 2.2 ps, 1.8%; branch 2 at q = (1/5, 0, −1/5), ×2, 26 cm⁻¹, 2.8 km/s, 1.2 ps, 1.3%; branch 1 at q = (1/5, 1/3, −1/5), ×4, 30 cm⁻¹, 2.1 km/s, 1.1 ps, 1.2%; branch 115 at q = (0, 0, 1/5), ×2, 522 cm⁻¹, 5.7 km/s, 0.41 ps, 1.0%; branch 4 at q = (0, 0, 1/5), ×2, 44 cm⁻¹, 4.9 km/s, 0.29 ps, 0.9%. The modes nearest Γ also stand for the longer waves that the mesh misses, so their shares, and those of the lowest frequencies, depend on the mesh. The four-phonon rates are sampled at random, so the lifetime and share of a mode that is scattered mostly that way can be far off.", "It would be 22% higher without four-phonon scattering, the same with one isotope of each element, and the same by relaxation times, which treat every collision as resisting the flow. Tunnelling between modes gives 86% of it, or 0.91 W/(m K), which is left out of the shares of the heat above. In grains of 100 nm, whose walls scatter every phonon, it is 1.06 W/(m K), or 100% as much. That includes 0.91 W/(m K) of tunnelling, which was calculated again with the walls' scattering added to the modes' widths. Of the heat in those grains, tunnelling aside, half is carried below 254 cm⁻¹ and nine tenths below 990, and the lowest three branches carry 24%. With tunnelling, the conductivity within such a grain is 0.99 W/(m K) along a, 1.17 along b and 0.87 along c. Tunnelling isn't calculated again for the mean values without four-phonon scattering and with one isotope of each element, but is held at 0.91 W/(m K).", "By the fitted force constants, the lowest optical mode at Γ is 32 cm⁻¹, with 63% of its kinetic energy on O (16% on O2) and 28% on P; and the lowest mode of the waves that double the cell, at q = (1/2, 0, 0), is 31 cm⁻¹, with 80% of its kinetic energy on O (25% on O2 and 16% on O8) and 18% on P. Under 40 cm⁻¹ the fit can be off by tens of cm⁻¹, and can hide a weak instability. A mode can be low because its atoms are heavy, so these shares needn't show which atom is held most loosely.", "At 600 K its phonons are strongly damped. Heat then also shifts their frequencies, which is left out, and can change the value by a third or more. The widths and the four-phonon share may be too high, and the conductivity too low, since the crystal has stiff bonds, with phonons up to 1396 cm⁻¹, and where such bonds swing, as in a molecular ion, this method can overstate four-phonon scattering.", "A separate calculation of its harmonic spectrum, by frozen waves, found no imaginary mode at its own wavevectors."]}, "run_times": {"this_property": ["Drawing of randomly displaced supercells: 10 s on 4 vCPUs (AMD EPYC).", "r²SCAN single point, 74 runs: from 11 s (192 atoms, 1 k-point) to 3.6 min (320 atoms, 4 k-points) on 16 vCPUs, summing to 70 min.", "r²SCAN DFPT permittivity and Born charges with their ground state (64 atoms, 12 k-points, further k-points of its own for the field's response): 72 s on 16 vCPUs (Intel Xeon).", "phono3py and FourPhonon, phonon Boltzmann transport with three-phonon scattering and randomly sampled four-phonon processes, after a fit of force constants to given forces (64 atoms, 75 three-phonon q-points): 54 min on 32 vCPUs (AMD EPYC).", "Together these used 48 vCPU-hours."]}}